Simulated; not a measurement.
{"formula": "ZrAu4Al3", "space_group": "R-3m", "property": "Mössbauer parameters", "of": {"nucleus": "197Au"}, "method": {"name": "r²SCAN", "program": "dft", "known_error": "Those of linear gold(I) were 11 to 38% too small, and those of square-planar gold(III) up to 1.9 mm/s off, most of all where the measured one is near zero."}, "notes": ["Spin–orbit coupling is left out, which can move the gradients at and beside Au. In our tests it moved some heavy elements' by next to nothing, and Bi's in Bi₂Se₃ by over half.", "The line was fitted to shifts from −1.47 to +2.45 mm/s, so one outside that range may be further off."], "values": {"sites": {"Au1": {"isomer_shift_mm_per_s": null, "quadrupole_splitting_mm_per_s": -0.63, "Vzz_1e21_V_per_m2": -5.93, "asymmetry": 0, "Vzz_axis": "along c (towards a neighbouring Al)"}, "Au2": {"isomer_shift_mm_per_s": null, "quadrupole_splitting_mm_per_s": 1.7, "Vzz_1e21_V_per_m2": 16.0, "asymmetry": 0, "Vzz_axis": "along c (towards a neighbouring Al)"}}}, "structure": {"cell": {"a": 4.4, "c": 24.586}, "sites": [["Zr", "3a", 0, 0, 0], ["Au", "6c", 0, 0, 0.13], ["Au", "6c", 0, 0, 0.3912], ["Al", "3b", 0, 0, 0.5], ["Al", "6c", 0, 0, 0.2527]], "relaxed_in": "r²SCAN", "starting_structure": "a calculated one from the Alexandria database"}, "ground_state": {"method": "r²SCAN", "program": "dft", "energy_above_hull_meV_per_atom": 71, "magnetic_order": "none"}, "notes_on_the_results": {"notes": ["The parameters are for atoms at rest. Velocities are for the γ ray of 77.3 keV. The splitting has the sign of eQVzz, for the ground level's tabulated quadrupole moment Q of +547 mb (Stone, IAEA, INDC(NDS)-0833, 2021). A site's number counts its element's sites in the structure's order.", "At Au1 the isomer shift comes out as +2.11 mm/s.", "At Au2 the isomer shift comes out as +5.35 mm/s.", "By Löwdin's projections in the DFT code, Au1's d orbitals hold 9.62 electrons, and dxy + dx²−y² − (dxz + dyz)/2 − dz² is −0.03, with z along the axis of Vzz; Au2's d orbitals hold 9.55 electrons, and dxy + dx²−y² − (dxz + dyz)/2 − dz² is −0.02, with z along the axis of Vzz. These counts move charge from anions to cations, so they compare only between sites with like neighbours, and to about 0.03 electron. A positive imbalance makes Vzz more positive, but uneven p orbitals, which aren't counted, often outweigh it.", "The isomer shift is against a source in Pt, from the density at the nucleus by a straight line that is fitted to the measured shifts of 12 sites. It misses those by nearly a fifth of their range, so the shift isn't given as a value."]}, "run_times": {"this_property": ["r²SCAN single point with electric field gradients (8 atoms, 3,200 k-points): 2.2 min on 4 vCPUs (Intel Xeon).", "r²SCAN single point with electric field gradients on a coarser k-mesh as a check (8 atoms, 1,350 k-points): 29 s on 4 vCPUs (Intel Xeon).", "r²SCAN single point (8 atoms, 722 k-points): 35 s on 4 vCPUs (Intel Xeon).", "Together these used 13 vCPU-minutes."]}}